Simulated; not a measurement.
{"formula": "SrNiRuO6", "space_group": "C2", "property": "refractive index and optical absorption", "method": {"name": "r²SCAN+U by independent particles, moved to HSE06's gap, without excitons, local fields, phonons or spin–orbit coupling", "program": "dft"}, "notes": ["The onsets share the error of HSE06's gap. In our one test on a magnet of a 4d or 5d metal HSE06's gap was about 2 eV wider than the measured one, and in 44 magnetic insulators of 3d metals it missed by 0.7 eV on average.", "Coordinates of k are in the reciprocal axes of the conventional cell.", "The remaining notes are on the crystal's structure and ground state.", "r²SCAN+U can choose the wrong magnetic order, or give one to a crystal that really has none."], "caution": "Some of these results are doubtful; see the notes after them.", "values": {"refractive_index_at_long_wavelengths": 2.81, "electronic_permittivity": 7.89, "refractive_index_at_589_nm": 2.46, "refractive_index_at_589_nm_by_polarisation": {"at 30° from c": 2.29, "at 29° from a": 2.42, "along b": 2.66}, "birefringence_at_long_wavelengths": 0.443, "birefringence_at_589_nm": 0.365, "abbe_number": null, "onset_of_direct_absorption_at_1_per_μm_eV": 1.44, "onset_above_band_gap_eV": 0.04, "onset_of_direct_absorption_at_10_per_μm_eV": 1.5, "direct_absorption_at_589_nm_per_μm": 4.3, "efficiency_of_an_ideal_solar_cell_0.5_μm_thick_by_direct_absorption_percent": 29.6}, "structure": {"cell": {"a": 4.941, "b": 8.76, "c": 5.373, "beta": 91.28}, "sites": [["Sr", "2a", 0, 0, 0], ["Ni", "2b", 0, 0.3349, 0.5], ["Ru", "2b", 0, 0.6626, 0.5], ["O", "4c", 0.1197, 0.4965, 0.3062], ["O", "4c", 0.1898, 0.8134, 0.3028], ["O", "4c", 0.1877, 0.1983, 0.3045]], "relaxed_in": "r²SCAN+U (U = 2.4 eV on Ni)", "starting_structure": "a calculated one from the Alexandria database"}, "ground_state": {"method": "r²SCAN+U", "program": "dft", "energy_above_hull_meV_per_atom": 74, "magnetic_order": "ferromagnetic", "kind_of_order_is_decided_in_this_method": false}, "notes_on_the_results": {"notes": ["The shift to HSE06's gap, of 1.21 eV, is probably set by d or f levels. It would then be false for the other transitions, and this spectrum far from the real one.", "Every transition is moved up by 1.21 eV, which makes the least direct gap 1.44 eV, as in HSE06. The band gap in HSE06 is 1.40 eV, and without phonons nothing is absorbed between the two.", "The transition across r²SCAN+U's least direct gap, at a point near k = (0.33, 0, −0.18), is weak: its Kane energy 2|p|²/m is 0.09 eV, as a mean over polarisations. No transition at that point up to 3.0 eV higher has a mean Kane energy of 1 eV. But absorption is strong just above that gap, so the transition across the least direct gap doesn't describe the edge.", "The polarisations' onsets lie close together: their spread, from where one reaches 1 per μm to where all do, is 0.05 eV.", "Up to 8 eV, the mean ε₂, smoothed, has 6 peaks, of which the lowest in energy and the most prominent are 8.0 at 1.6 eV, 8.3 at 3.3 eV, 8.2 at 3.8 eV and 8.0 at 4.7 eV.", "Light of 589 nm lies above the direct gap, so the index there is the real part of a complex one, which we haven't tested and which can change fast with the wavelength. The mean index rises by 1.0649 from 656 to 486 nm, for an Abbe number of 1.4, which doesn't count, since the crystal absorbs at or near those wavelengths.", "Sunlight (AM1.5G) offers 32.8 mA/cm² above the band gap of 1.40 eV, of which a film 500 nm thick on a mirror, with no reflection at its front, absorbs 29.1. With only the radiative loss of a perfect absorber with that gap, a film's efficiency would be 29.6%. That is as uncertain as the absorption near the edge.", "The shift exceeds the gap that it corrects, so the strength of the absorption near the edge is uncertain. Where that absorption is strong, the index is uncertain too, even at long wavelengths. In a magnet one shift for all transitions is crude, and those within an ion's own shell, which colour many such crystals, are missing.", "HSE06 can hold up moments and open a false gap in a compound of a 4d or 5d metal that is really a metal, as many ruthenates and molybdates are.", "If this gap lies between the filled and the empty d levels of Ni, HSE06 may overstate it, since in pyrite it sets such levels over 1 eV farther apart than GW does (Zhang and Jiang, 2021, Front. Chem. 9, 747972). The onsets would then be too high, and the index too low.", "The remaining notes are on the crystal's structure and ground state.", "The magnetic order is undecided, since the lowest states are too close to rank with confidence.", "The crystal has moments on Ru, which has no U, and in our tests on such compounds so narrow a gap in r²SCAN+U was typically a seventh of HSE06's.", "The ground state leaves out spin–orbit coupling, which is strong on Ru, and can change or remove the moments, and with them the order and any gap."], "on_the_method": {"known_error": "In our test on pyrite, in which so large a shift was set by d levels, this method put the edge of absorption over 1 eV too high."}}, "run_times": {"this_property": ["HSE06 single point with band energies (9 atoms, 80 k-points, bands at 10 k-points, spin-polarised): 42 s on 16 vCPUs (AMD EPYC).", "r²SCAN+U single point with independent-particle optics, 2 runs (9 atoms, 384 k-points, spin-polarised): 45 s (1 k-point for the optics, 26 empty bands) and 3.6 min (42 empty bands) on 16 vCPUs (AMD EPYC).", "Together these used 81 vCPU-minutes."]}}